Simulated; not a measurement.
{"material": "amorphous Ge₄₃Te₃₃Se₂₄", "nominal_atomic_percent": {"Ge": 43.0, "Se": 24.0, "Te": 33.0}, "how_its_cells_were_made": "A learned potential (a NEP) cooled 6 melts of about 100 atoms (starting temperature 1200 K) at 0.7 K/ps, under 0.3 GPa, and another, PET-MAD, annealed them. VASP, in r²SCAN+rVV10 without spin, then relaxed each glass's atoms and volume at 0 K. The melts were cooled under a load, which was chosen to bring six trial glasses near their measured densities. So fast a quench leaves more disorder than a real glass has, and the composition may really crystallise or unmix.", "cell": "Number 2 of 6. One cell's values scatter about the glass's.", "atoms_in_the_cell": {"Ge": 43, "Se": 24, "Te": 33}, "structure": {"method": "A learned potential's quench, last relaxed in r²SCAN+rVV10 by our DFT code.", "cubic_cell_side_angstrom": 14.349, "positions_angstrom": {"Ge": [[0.04, 2.07, 11.75], [5.37, 11.36, 5.8], [13.05, 4.2, 6.55], [12.85, 11.48, 7.85], [10.94, 10.8, 11.6], [9.99, 6.59, 2.99], [13.58, 9.29, 9.46], [4.45, 0.43, 5.65], [10.18, 4.48, 13.31], [6.45, 4.58, 6.07], [2.01, 2.15, 8.61], [10.87, 8.89, 0.38], [2.17, 2.79, 0.8], [11.06, 13.52, 4.23], [6.98, 14.0, 2.72], [12.3, 4.93, 10.94], [12.18, 13.52, 6.45], [2.81, 13.57, 0.27], [1.94, 5.16, 12.8], [2.88, 8.25, 10.95], [9.57, 7.59, 11.47], [13.71, 6.8, 9.91], [12.57, 1.14, 10.09], [8.59, 11.15, 0.97], [9.84, 13.19, 9.11], [4.66, 10.5, 2.18], [8.31, 4.26, 10.41], [3.54, 7.25, 1.21], [10.11, 3.92, 5.65], [4.18, 3.47, 5.55], [5.41, 2.67, 8.75], [2.21, 9.54, 13.22], [11.49, 9.6, 4.34], [14.01, 1.05, 3.57], [7.52, 1.8, 13.17], [0.86, 12.81, 11.58], [0.94, 5.78, 4.24], [9.79, 2.09, 1.77], [4.98, 7.92, 7.98], [4.2, 3.82, 1.92], [4.39, 0.68, 11.7], [13.08, 3.25, 2.71], [8.7, 9.2, 8.54]], "Se": [[8.15, 5.95, 12.4], [11.6, 7.68, 12.83], [13.87, 4.22, 12.87], [10.92, 11.22, 14.21], [0.88, 3.69, 5.52], [5.04, 12.77, 1.58], [10.29, 11.15, 7.82], [0.46, 4.69, 1.97], [7.43, 2.83, 7.48], [8.63, 8.57, 1.0], [10.88, 13.24, 11.25], [1.38, 7.32, 14.17], [10.73, 0.65, 7.78], [4.26, 1.27, 14.12], [8.14, 4.87, 4.34], [11.76, 4.87, 3.98], [9.55, 2.49, 11.79], [5.06, 7.47, 10.34], [6.83, 6.83, 6.97], [1.74, 6.13, 10.46], [3.74, 4.22, 7.97], [11.92, 2.52, 0.74], [2.35, 2.5, 11.1], [14.01, 0.66, 5.93]], "Te": [[4.18, 0.35, 8.48], [13.64, 10.46, 5.47], [2.13, 0.88, 2.74], [5.71, 10.41, 8.21], [0.36, 13.95, 9.28], [5.96, 2.17, 3.13], [2.61, 7.73, 6.9], [8.91, 0.01, 0.5], [4.93, 9.23, 14.26], [2.27, 9.72, 2.96], [12.49, 8.19, 2.29], [6.93, 13.46, 5.84], [3.37, 12.3, 11.9], [5.16, 5.37, 0.05], [8.27, 9.86, 11.27], [13.63, 3.41, 9.08], [5.78, 3.44, 11.2], [6.96, 13.59, 12.07], [1.93, 9.68, 8.87], [3.02, 12.38, 5.51], [13.56, 6.77, 7.22], [6.13, 9.5, 4.08], [10.47, 7.07, 9.14], [9.58, 1.46, 4.33], [8.38, 4.11, 1.0], [0.13, 0.05, 13.56], [14.09, 10.43, 11.92], [12.74, 13.48, 2.33], [3.7, 5.7, 3.93], [9.51, 11.42, 3.74], [1.01, 11.06, 0.99], [7.28, 13.62, 9.27], [9.92, 7.85, 5.42]]}}, "density": {"method": "The volume that VASP's r²SCAN+rVV10 gave after the learned potential's quench.", "known_error": "It was about 4% under the measured density in 32 chalcogenide glasses and films.", "g_per_cm3": 5.19}, "thermal_conductivity": {"method": "Calculated by the harmonic theory of Allen and Feldman, in r²SCAN+rVV10 without spin, by our plane-wave PAW DFT code. That relaxed the cell's atoms again at its volume, to 0.003 eV/Å, and found its force constants by perturbation theory, at 300 eV and Γ. They were interpolated to 4×4×4 wavevectors. The long-ranged forces of the Born charges are left out in this cell, where the filled and empty levels at that k-point, which may be a defect's, lie within 0.5 eV, and the levels there are smeared by 0.05 eV. A mode's diffusivity sums its couplings to the others by the heat flux, and we gave that sum's delta function a Gaussian's standard deviation of 0.34 meV, which is four spacings of the lower half of the modes. The modes have Bose–Einstein statistics, and the structure is frozen at every temperature. Anharmonicity, the long free paths of sound waves, any electrons' heat and a film's interfaces are left out.", "known_error": "It usually reads low, and it failed its check on changes. For about 35 chalcogenide glasses and films at room temperature, it gave a median of about 0.75 of the measured value, and 0.6 to 1.15 for eight in ten. Most bulk selenides read about 0.7, as did Ge₂Sb₂Te₅, the best-measured film, while one laboratory's films and two Te-rich glasses mostly read high. It followed the changes among bulk Ge–Ga–Se glasses, but among like tellurides it did worse than assuming none. Other temperatures are unchecked, and many such glasses soften or crystallise below 600 K.", "at_300_k_w_per_m_k": 0.168, "along_x_y_and_z_at_300_k_w_per_m_k": [0.149, 0.176, 0.179], "by_temperature_w_per_m_k": {"100 K": 0.155, "150 K": 0.162, "200 K": 0.166, "250 K": 0.167, "300 K": 0.168, "400 K": 0.169, "500 K": 0.169, "600 K": 0.17}}, "run_times": ["r²SCAN+rVV10 relaxation, perturbation theory and Allen–Feldman sums in our DFT code (100 atoms): 1,023 s on 16 vCPUs (AMD EPYC)."]}